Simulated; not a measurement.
{"formula": "C4H8I2N4Zn", "space_group": "P2_1/c", "property": "Bader charges", "method": {"name": "r²SCAN+rVV10, with Bader's analysis of the density", "program": "our DFT code", "known_error": "In our tests on over 100 crystals, our DFT code's and VASP's mean charges of an element differed by 0.01 e in the median, and by about 0.3 e at most, in perchlorates, where our DFT code's match a calculation with all the electrons."}, "notes": ["Sites are numbered by element in the order of the structure's list, and are given only where an element's atoms differ by 0.05 e or more.", "A Bader charge is not an oxidation state: in a salt it's usually smaller, and in an alloy it also counts how the atoms share the space.", "Our own script averages the atoms' charges, and gives any maximum of the density on a bond between two like atoms of a non-metal or metalloid to those atoms.", "The values leave out spin–orbit coupling.", "The remaining notes are on the crystal's structure and ground state.", "In a crystal of molecules, the gap in r²SCAN+rVV10 was typically 35 to 45% narrower than by G₀W₀ in our tests.", "With spin–orbit coupling a gap in r²SCAN+rVV10 is usually too narrow, so it needn't be nearer the real one than the gap without."], "caution": "The crystal's structure or ground state is in some doubt; see the notes after the results.", "structure": {"cell": {"a": 7.455, "b": 13.035, "c": 11.194, "beta": 102.79}, "sites": [["Zn", "4e", 0.0761, 0.0965, 0.3967], ["C", "4e", 0.2059, 0.5282, 0.3807], ["C", "4e", 0.2159, 0.027, 0.7678], ["C", "4e", 0.3186, 0.1299, 0.6422], ["C", "4e", 0.4359, 0.2039, 0.5958], ["N", "4e", 0.1193, 0.0105, 0.656], ["N", "4e", 0.1828, 0.0754, 0.5774], ["N", "4e", 0.3391, 0.1024, 0.7616], ["N", "4e", 0.4651, 0.1398, 0.8628], ["H", "4e", 0.0876, 0.5793, 0.3648], ["H", "4e", 0.1962, 0.0263, 0.953], ["H", "4e", 0.3314, 0.5732, 0.4118], ["H", "4e", 0.3532, 0.2339, 0.0467], ["H", "4e", 0.4065, 0.6185, 0.6458], ["H", "4e", 0.4583, 0.218, 0.8588], ["H", "4e", 0.461, 0.736, 0.8292], ["H", "4e", 0.5058, 0.1642, 0.533], ["I", "4e", 0.0681, 0.7247, 0.6322], ["I", "4e", 0.3333, 0.0733, 0.2791]], "relaxed_in": "r²SCAN+rVV10", "starting_structure": "a measured one from the Crystallography Open Database"}, "values": {"mean_charges_e": {"Zn": 1.03, "C": 0.54, "N": -0.85, "H": 0.16, "I": -0.56}, "charges_of_unlike_sites_e": {"C1": 0.01, "C2": 1.09, "C3": 1.08, "C4": -0.01, "N1": -0.86, "N2": -0.86, "N3": -0.98, "N4": -0.68, "H1": 0.08, "H2": 0.09, "H3": 0.08, "H4": 0.09, "H5": 0.42, "H6": 0.42, "H7": 0.07, "H8": 0.08}, "mean_basin_volumes_Å3": {"Zn": 13.1, "C": 8.6, "N": 12.9, "H": 6.1, "I": 54.0}}, "ground_state": {"method": "r²SCAN+rVV10", "program": "our DFT code", "energy_above_hull_meV_per_atom": 192, "magnetic_order": "none"}, "notes_on_the_results": {"notes": ["The basins leave out 4% of the cell, where the density is under 0.001 electrons per bohr³.", "The remaining notes are on the crystal's structure and ground state.", "Its volume ends 5% smaller than in the measured structure from which it began. The calculation leaves out thermal and zero-point expansion.", "The ground state's band edges weren't searched for again with spin–orbit coupling, so its gap with that may be too wide."]}, "run_times": {"this_property": ["Our DFT code, r²SCAN+rVV10 single point with Bader charges (76 atoms, 40 k-points): 77 s on 16 vCPUs (Intel Xeon)."]}}